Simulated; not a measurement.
{"what": "The least recoil energy that knocks F off a surface, as in sputtering and in the ion step of plasma atomic layer etching", "surface": "bare TiN(100), then modified (N replaced by 3 F: 2 in the cell, or 2.8 per nm²)", "kick": "It's given to the F atom, along the outward normal.", "series": "Other records change the material, its ending, the modifier, its coverage, the kicked atoms or the angle.", "method": "Born–Oppenheimer molecular dynamics in plane-wave PAW DFT, with r²SCAN in VASP, a cutoff of 400 eV and no dipole correction. It has a shifted 2×2 mesh, Gaussian smearing of 0.2 eV, whose free energy it follows, and the PAW files F, N and Ti_pv.", "search": "The kicked atoms are given one common velocity, and the rest start still, at 0 K. Velocity Verlet moves them on VASP's forces, with no thermostat and a time step that keeps each move under about 0.1 Å. As bonds stretch, the electrons are solved again from spin-polarised starts, and a lower state is taken. A trial near the threshold then goes back to about where that state became the lower. The energy that it still gains is added to the outward motion of the kicked atoms and their ligands. A trial ends once the leading atom has turned back, or has come clear, with whatever it carries, by 2.5 Å more than the covalent radii's sum and at least 4 Å, or by 0.8 Å less once it's over the whole slab and pulled by under 0.2 eV/Å. One that does neither in 1.6 ps or 700 steps, or that nears the slab's next image, counts as not leaving. One that is clear counts as leaving if it has energy to spare. That is its kinetic energy along the normal, less the binding that remains and the numerical drift of the total energy, of which a hot molecule, or one with atoms that weren't kicked, is charged only its rise's share. The binding comes from the slab and the fragment calculated apart, each neutral and as it stands. Kicks are tried until one that takes it off and one that doesn't lie within 6%. That assumes that a stronger kick never does less, which can fail where the atom runs into others or can take them with it. Where that seemed likely, a weaker kick was tried too.", "limits": "This is one site and one direction, and counts only the first flight. What leaves is taken to be neutral, and the electrons stay in their lowest state that was found. Their total spin is free to change, which a real flight may be too quick for, and would then cost more. There are no vibrations, which would spread the threshold, and no spin–orbit coupling, which would lower it for a heavy open-shell atom. It isn't the ion energy at which sputtering begins, since an ion passes on only part of its energy, and that has to be turned outwards.", "check_against_measurements": "Three thresholds in r²SCAN were checked against electron-beam damage. A threshold's largest part is the energy to free an atom, which was checked by 24 elements' cohesive energies, without zero-point or spin–orbit terms. In r²SCAN those are a mean of 0.36 eV (6%) off, and the differences between elements 0.51 eV (25%), of which 94% have the right sign. The three thresholds meet the marks that were set beforehand, and those differences miss theirs, of 20%. Neither check has a surface of this sort, so it's unchecked.", "slab": "Ti₃₂F₆N₃₀, over 71 Å². The slab was cut from the bulk crystal, with 4 atomic layers. The lowest 2 are held at the bulk's places. The modified layer is the lowest, in r²SCAN+rVV10 in our DFT code, of those that learned potentials proposed after 9,205 trial structures. A plasma leaves a layer that is less ordered, and often thicker. Its lattice is r²SCAN+rVV10's, from our DFT code. Its free atoms were relaxed in r²SCAN in VASP, to a largest force of 0.03 eV/Å.", "threshold_in_r²SCAN": {"eV": 9.34, "between_eV": [9.248, 9.757], "found": "where the spare energy vanishes, by interpolation", "the_F_leaves_just_above_it_as": "F", "ratio_to_the_frozen_removal_energy": 1.38, "note": "After a kick of 9.248 eV, F comes clear, but too slowly along the normal to get away. It then still has 0.9 eV of sideways motion, and wasn't followed further, so it might bounce off, and a kick under this threshold remove it in the end."}, "doubts": ["Some of these results are doubtful; see the notes after them."], "the_kicked_atoms": {"about": "In r²SCAN, before the kick. Bonds are judged by distance, up to 1.25 times the covalent radii's sum, but none is counted between a compound's cations, and only one for an H on a non-metal. Bader's charges scatter by about 0.1 e between like atoms.", "kicked_mass_Da": 19.0, "depth_of_the_F_under_the_highest_atom_Å": 0.0, "bonds_to_the_rest_Å": {"F–Ti": [1.94, 2.14]}, "Bader_charges_e": {"the_kicked_F": -0.74, "mean_of_the_atoms_that_hold_it": {"Ti": 1.84}}}, "frozen_removal_energy": {"about": "The energy to take the kicked atoms far away with every atom frozen, theirs and the slab's, as single points on the r²SCAN structure. The slab and the free atoms are each neutral, and each the lowest that a few starting spins led to. The other methods start from r²SCAN's electronic states, and only rVV10 has long-range dispersion. Nothing relaxes, so it's more than a desorption energy.", "eV": {"r²SCAN": 6.75, "r²SCAN+rVV10": 6.82, "PBEsol": 7.06, "RPBE": 6.36}, "the_methods": "agree that it costs energy", "spread_eV": 0.7, "spread_%_of_r²SCAN's": 10.3, "moments_in_r²SCAN_μB": {"free F": 1, "the slab that is left": 0.93}, "note": "The slab that is left has 0.8 μB in PBEsol and 0.9 μB in RPBE."}, "trials_in_r²SCAN": [{"kick_eV": 9.248, "outcome": "F comes clear, but would fall back", "after_fs": 83, "steps_calculated": 62, "highest_rise_Å": 5.03, "kinetic_energy_along_the_normal_eV": 1.41, "binding_that_remains_eV": 1.61, "spare_eV": -0.15, "drift_of_the_total_energy_%_of_the_kick": -0.5}, {"kick_eV": 9.757, "outcome": "F leaves", "after_fs": 76, "steps_calculated": 61, "highest_rise_Å": 5.08, "kinetic_energy_along_the_normal_eV": 2.22, "binding_that_remains_eV": 1.57, "spare_eV": 0.66, "gained_by_changes_of_spin_state_eV": 0.17, "drift_of_the_total_energy_%_of_the_kick": -0.1}], "least_energy_of_a_particle_that_could_give_the_kick": {"about": "By the kinematics of one elastic head-on collision, from the r²SCAN threshold. They hold only for one direct hit from behind the atom, as by an electron that has crossed a thin foil, and aren't thresholds for a plasma's ions.", "an_ion_eV": {"He": 16.2, "Ne": 9.35, "Ar": 10.7, "Kr": 15.5, "Xe": 21.1}, "an_electron_keV": 75.3}, "tests_of_the_method": {"The frozen removal energy in r²SCAN on a shifted 4×4 mesh": {"eV": 6.76, "difference_eV": 0.0, "difference_%": 0.0}}, "structure": {"about": "In Å, with atoms counted from 0.", "cell": [[8.449, 0.0, 0.0], [0.0, 8.449, 0.0], [0.0, 0.0, 22.5]], "symbols": ["Ti", "Ti", "Ti", "Ti", "Ti", "Ti", "Ti", "Ti", "N", "N", "N", "N", "N", "N", "N", "N", "Ti", "Ti", "Ti", "Ti", "Ti", "Ti", "Ti", "Ti", "N", "N", "N", "N", "N", "N", "N", "N", "Ti", "Ti", "Ti", "Ti", "Ti", "Ti", "Ti", "Ti", "N", "N", "N", "N", "N", "N", "N", "N", "Ti", "Ti", "Ti", "Ti", "Ti", "Ti", "Ti", "Ti", "N", "N", "N", "N", "N", "N", "F", "F", "F", "F", "F", "F"], "positions": [[2.112, 4.224, 2.0], [4.224, 6.336, 2.0], [2.112, 0.0, 2.0], [4.224, 2.112, 2.0], [6.336, 4.224, 2.0], [0.0, 6.336, 2.0], [6.336, 0.0, 2.0], [0.0, 2.112, 2.0], [4.224, 4.224, 2.0], [6.336, 6.336, 2.0], [4.224, 0.0, 2.0], [6.336, 2.112, 2.0], [0.0, 4.224, 2.0], [2.112, 6.336, 2.0], [0.0, 0.0, 2.0], [2.112, 2.112, 2.0], [4.224, 4.224, 4.112], [6.336, 6.336, 4.112], [4.224, 0.0, 4.112], [6.336, 2.112, 4.112], [0.0, 4.224, 4.112], [2.112, 6.336, 4.112], [0.0, 0.0, 4.112], [2.112, 2.112, 4.112], [6.336, 4.224, 4.112], [0.0, 6.336, 4.112], [6.336, 0.0, 4.112], [0.0, 2.112, 4.112], [2.112, 4.224, 4.112], [4.224, 6.336, 4.112], [2.112, 0.0, 4.112], [4.224, 2.112, 4.112], [6.263, 4.216, 6.108], [-0.026, 6.338, 6.265], [6.311, 0.009, 6.363], [-0.016, 2.113, 6.303], [2.208, 4.218, 6.287], [4.242, 6.262, 6.299], [2.134, 0.006, 6.281], [4.238, 2.17, 6.115], [-0.009, 4.228, 6.274], [2.114, 6.332, 6.258], [0.005, -0.002, 6.274], [2.136, 2.111, 6.272], [4.241, 4.211, 6.211], [6.337, 6.312, 6.301], [4.208, 0.014, 6.305], [6.314, 2.133, 6.317], [0.105, 4.274, 8.265], [2.122, 6.298, 8.266], [0.038, -0.035, 8.406], [1.955, 2.143, 8.289], [6.34, -0.003, 10.335], [6.3, 6.464, 8.429], [4.126, -0.13, 8.428], [6.504, 2.021, 8.423], [2.129, 0.007, 8.423], [0.005, 6.284, 8.411], [6.304, 0.03, 8.384], [0.007, 2.145, 8.466], [2.007, 4.199, 8.367], [4.208, 6.428, 8.342], [4.222, 2.087, 8.365], [6.295, -1.964, 10.505], [4.374, 0.095, 10.468], [6.29, 1.988, 10.455], [-2.091, 4.196, 8.404], [8.268, -0.004, 10.536]], "held_atoms": [0, 1, 2, 3, 4, 5, 6, 7, 8, 9, 10, 11, 12, 13, 14, 15, 16, 17, 18, 19, 20, 21, 22, 23, 24, 25, 26, 27, 28, 29, 30, 31], "kicked_atoms": [67], "direction_of_the_kick": [0, 0, 1], "moves_of_over_0.2_Å_by_the_end_of_the_trial_at_9.757_eV": {"Ti 52": [0.3, 0.04, 0.64], "N 58": [0.16, -0.04, 0.17], "F 64": [0.29, 0.01, -0.02], "F 67": [-1.71, 0.02, 5.08]}}, "notes_on_the_results": {"doubts": ["At 9.248 eV much binding remained where the trajectory stopped, 1.61 eV (17% of the kick). That usually means that the fragment still shares charge with the slab, which r²SCAN exaggerates. Any further loss to the slab is neglected.", "At 9.757 eV much binding remained where the trajectory stopped, 1.57 eV (16% of the kick). That usually means that the fragment still shares charge with the slab, which r²SCAN exaggerates. Any further loss to the slab is neglected."]}, "run_times": ["r²SCAN relaxation in VASP (68 atoms): 1,136 s on 32 vCPUs (Intel Xeon).", "single point in VASP (r²SCAN), 6 runs (67 to 68 atoms): 193 to 3,037 s each on 32 vCPUs (AMD EPYC).", "single points of a free atom or molecule in VASP, in several spin states (r²SCAN) (1 atoms): 45 s on 16 vCPUs (AMD EPYC).", "a leg of a r²SCAN trajectory in VASP, 9 runs (68 atoms): 3,262 to 6,112 s each on 32 vCPUs (AMD EPYC).", "single points in VASP (r²SCAN, r²SCAN+rVV10, PBEsol, RPBE), 2 runs (67 to 68 atoms): 248 to 547 s each on 32 vCPUs (AMD EPYC).", "single points of a free atom or molecule in VASP, in several spin states (r²SCAN, r²SCAN+rVV10, PBEsol, RPBE) (1 atoms): 59 s on 16 vCPUs (AMD EPYC).", "r²SCAN single point in VASP, with Bader's charges by critic2 (68 atoms): 226 s on 32 vCPUs (AMD EPYC)."]}